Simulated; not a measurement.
{"formula": "ZnSbF7", "space_group": "Imma", "property": "Seebeck coefficient against doping and temperature", "of": {"carriers": "electrons"}, "method": {"name": "Boltzmann equation at a constant relaxation time, on r²SCAN's bands with spin–orbit coupling", "program": "The DFT code and BoltzTraP2 26.3.1", "known_error": "In our only tests with gaps over 1 eV in r²SCAN, on three oxides and TiCoSb, whose gaps reach 2.2 eV, it fell short of all 14 measured coefficients, typically by a third."}, "notes": ["BoltzTraP2 interpolated the bands from 80 k-points that symmetry leaves distinct, and misses further points near the edges by about 1 meV.", "Each mass is that of one parabolic band with as many electrons and the same conductivity or Seebeck coefficient.", "The values without an axis are for grains of all orientations side by side.", "While one sign of carrier conducts, the coefficient depends on how the relaxation time changes with energy, and not on its length. The second set of values has scattering in proportion to the density of states, which in doped crystals missed measurements by more, nearly always falling short, and sometimes had the wrong sign.", "The highest power factor is sought among the dopings of 10¹⁷ to 10²¹ per cm³ that give the coefficient the carriers' own sign, and leave the Fermi level within 0.5 eV of the gap.", "Doping only moves the Fermi level in the static crystal's bands, which is crude at 10²¹ per cm³. Phonon drag and polarons are left out, and whether the crystal can be so doped or so heated isn't calculated.", "The remaining notes are on the crystal's structure and ground state.", "The gap of a halide in r²SCAN is typically 25 to 35% too narrow, by our tests."], "values": {"net_doping_per_cm3": [1e+18, 1e+19, 1e+20, 1e+21], "seebeck_coefficient_microvolt_per_K": {"300 K": [-453, -260, -97, -24], "600 K": [-544, -347, -164, -47], "900 K": [-598, -400, -210, -67]}, "seebeck_coefficient_with_scattering_by_density_of_states_microvolt_per_K": {"300 K": [-402, -213, -66, -9], "600 K": [-494, -298, -120, -18], "900 K": [-544, -347, -160, -26]}, "seebeck_coefficient_by_axis_microvolt_per_K": {"a": {"300 K": [-453, -259, -97, -24], "600 K": [-544, -347, -163, -47], "900 K": [-597, -399, -209, -67]}, "b": {"300 K": [-454, -260, -97, -25], "600 K": [-545, -348, -165, -49], "900 K": [-600, -402, -212, -69]}, "c": {"300 K": [-453, -259, -96, -23], "600 K": [-543, -346, -162, -45], "900 K": [-596, -399, -208, -63]}}, "conductivity_over_relaxation_time_1e18_per_ohm_m_s": {"300 K": [0.038, 0.38, 3.6, 29], "600 K": [0.036, 0.36, 3.5, 28], "900 K": [0.035, 0.35, 3.4, 28]}, "conductivity_over_relaxation_time_by_axis_1e18_per_ohm_m_s": {"a": {"300 K": [0.042, 0.42, 4.0, 31], "600 K": [0.04, 0.4, 3.9, 31], "900 K": [0.038, 0.38, 3.7, 30]}, "b": {"300 K": [0.041, 0.4, 3.9, 32], "600 K": [0.039, 0.39, 3.8, 32], "900 K": [0.038, 0.38, 3.7, 31]}, "c": {"300 K": [0.031, 0.31, 3.0, 23], "600 K": [0.03, 0.3, 2.9, 23], "900 K": [0.028, 0.28, 2.7, 22]}}, "fermi_level_above_the_conduction_band_bottom_eV": {"300 K": [-0.07, -0.01, 0.1, 0.43], "600 K": [-0.2, -0.08, 0.08, 0.43], "900 K": [-0.35, -0.17, 0.04, 0.41]}, "conductivity_mass_in_electron_masses": {"300 K": [0.75, 0.75, 0.77, 0.98], "600 K": [0.78, 0.78, 0.8, 0.99], "900 K": [0.81, 0.81, 0.83, 1.0]}, "seebeck_mass_in_electron_masses": {"300 K": [0.73, 0.73, 0.74, 0.8], "600 K": [0.74, 0.74, 0.75, 0.79], "900 K": [0.75, 0.75, 0.75, 0.76]}, "highest_power_factor_over_relaxation_time_1e10_W_per_m_K2_s": {"300 K": 3.6, "600 K": 9.6, "900 K": 17}, "doping_at_that_power_factor_per_cm3": {"300 K": 6e+19, "600 K": 1e+20, "900 K": 3e+20}, "seebeck_coefficient_at_that_power_factor_microvolt_per_K": {"300 K": -131, "600 K": -137, "900 K": -140}, "gap_of_these_bands_eV": 4.05}, "structure": {"cell": {"a": 7.205, "b": 11.251, "c": 7.011}, "sites": [["Zn", "4c", 0.25, 0.25, 0.25], ["Sb", "4a", 0, 0, 0], ["F", "4e", 0, 0.25, 0.3286], ["F", "8h", 0, 0.0364, 0.7412], ["F", "16j", 0.1875, 0.118, 0.0432]], "relaxed_in": "r²SCAN", "starting_structure": "a guess, made by putting other elements into another crystal's structure, and relaxing or resizing it with learned potentials"}, "ground_state": {"method": "r²SCAN", "program": "dft", "energy_above_hull_meV_per_atom": 3, "magnetic_order": "none"}, "notes_on_the_results": {"notes": ["The bands have a gap of 4.05 eV, against a gap of 4.05 eV without spin–orbit coupling.", "Within 0.3 eV of their bottom, the conduction bands have minima at Γ (one valley)."]}, "run_times": {"this_property": ["r²SCAN+SOC single point with band energies, 3 runs (18 atoms, 32 k-points): from 8 s (bands at 4 k-points) to 26 s (bands at 67 k-points) on 16 vCPUs (AMD EPYC), summing to 52 s.", "BoltzTraP2, band interpolation and Boltzmann transport (18 atoms, 6 bands, 80 irreducible k-points): 4 s on 4 vCPUs (Intel Xeon).", "BoltzTraP2, band interpolation and search for valleys (18 atoms, 6 bands, 80 irreducible k-points): 3 s on 4 vCPUs (Intel Xeon).", "Together these used 14 vCPU-minutes."]}}